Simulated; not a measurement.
{"formula": "Zn2NiV3O8", "space_group": "C2", "property": "altermagnetism and spin splitting", "method": {"name": "r²SCAN+U (U = 2.4 eV on Ni and 1 eV on V)", "program": "dft", "known_error": "Its classing of a given order agreed with a second analysis for all 137 antiferromagnets in our tests, so it is as sure as the calculated order and structure."}, "notes": ["The remaining notes are on the crystal's structure and ground state.", "The crystal's structure is within 0.1 Å of space group C2/m.", "In our tests on oxides, the gap in r²SCAN with a U missed measured ones by 0.5 eV on average, and was about as often too wide as too narrow.", "r²SCAN+U can choose the wrong magnetic order, or give one to a crystal that really has none.", "With a U, an order of the d orbitals can distort a crystal far more than it really does."], "structure": {"cell": {"a": 10.137, "b": 5.954, "c": 5.983, "beta": 125.74}, "sites": [["Zn", "4c", 0.1253, 0, 0.8684], ["Ni", "2a", 0, 0.504, 0], ["V", "2b", 0, 0.4984, 0.5], ["V", "4c", 0.2485, 0.2563, 0.5005], ["O", "4c", 0.0071, 0.2751, 0.2668], ["O", "4c", 0.0109, 0.7312, 0.2722], ["O", "4c", 0.2349, 0.5071, 0.7251], ["O", "4c", 0.2482, 0.5055, 0.2801]], "relaxed_in": "r²SCAN+U (U = 2.4 eV on Ni and 1 eV on V)", "starting_structure": "a guess, made by putting other elements into another crystal's structure, and relaxing or resizing it with learned potentials"}, "values": {"is_altermagnet": false, "largest_spin_moment_within_a_sphere_μB": 1.67}, "ground_state": {"method": "r²SCAN+U", "program": "dft", "energy_above_hull_meV_per_atom": 0, "magnetic_order": "antiferromagnetic"}, "notes_on_the_results": {"notes": ["In the calculated order, spins are parallel out to 2.90 Å, and opposed in all of the Ni–V2 pairs at 2.95 Å and in none at 2.96 Å. An element's sites are numbered as they come in the structure. The real crystal's pattern can be another.", "It isn't an altermagnet, since a translation takes one spin's atoms to the other's, which makes the two spins' bands the same at every k-point. None of the orders that were searched is one.", "The remaining notes are on the crystal's structure and ground state.", "The crystal's relaxation began in space group R-3m with 14 atoms in the primitive cell, and didn't keep that symmetry."]}}